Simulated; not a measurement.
{"formula": "Re4Si7", "space_group": "Cm", "property": "relaxed structure and ground state", "method": {"name": "vdW-DF3-opt2", "program": "VASP 6.6.1", "in_general": "The crystal is relaxed with density functional theory in VASP, a plane-wave PAW code, using vdW-DF3-opt2, a nonlocal van der Waals functional, with spin. DFT starts from a learned potential's guess (PET-MAD or PET-OMat) where that lies near the starting structure, and from the starting structure too where the guess goes far. A few collinear magnetic orders are tried wherever a moment survives, and the relaxation keeps the starting symmetry unless such an order lowers it. All this is at 0 K, for perfectly ordered crystals, without zero-point energy, spin–orbit coupling or a Hubbard U. VASP gives the energies, forces and stresses, and our own optimiser moves the atoms and the cell, with the stress corrected for the finite cutoff.", "caveats": ["The semiconductor called ReSi₂ lacks an eighth of that Si. This is Re₄Si₇, with those vacancies ordered."]}, "values": {"volume_Å3_per_atom": 13.82, "density_g_per_cm3": 10.28, "formation_energy_eV_per_atom": -0.39, "band_gap_eV": 0.0, "magnetic_order": "none"}, "structure": {"cell": {"a": 23.218, "b": 3.152, "c": 8.318, "beta": 92.83}, "sites": [["Re", "2a", 0, 0, 0], ["Re", "2a", 0.116, 0, 0.86], ["Re", "2a", 0.2455, 0, 0.7413], ["Re", "2a", 0.3711, 0, 0.6075], ["Re", "2a", 0.4968, 0, 0.4787], ["Re", "2a", 0.6219, 0, 0.3703], ["Re", "2a", 0.7458, 0, 0.2575], ["Re", "2a", 0.8703, 0, 0.1146], ["Si", "2a", 0.038, 0, 0.2845], ["Si", "2a", 0.0776, 0, 0.5749], ["Si", "2a", 0.1745, 0, 0.1239], ["Si", "2a", 0.2029, 0, 0.4508], ["Si", "2a", 0.3283, 0, 0.3125], ["Si", "2a", 0.3424, 0, 0.8922], ["Si", "2a", 0.4524, 0, 0.1841], ["Si", "2a", 0.5297, 0, 0.7792], ["Si", "2a", 0.5826, 0, 0.0742], ["Si", "2a", 0.6635, 0, 0.6782], ["Si", "2a", 0.7607, 0, 0.9715], ["Si", "2a", 0.7895, 0, 0.5473], ["Si", "2a", 0.9155, 0, 0.4157], ["Si", "2a", 0.9245, 0, 0.7917]], "relaxed_in": "vdW-DF3-opt2", "starting_structure": "a calculated one from the Materials Project", "before_relaxation": {"space_group": "Cm", "cell": {"a": 23.299, "b": 3.159, "c": 8.344, "beta": 92.85}, "sites": [["Re", "2a", 0, 0, 0], ["Re", "2a", 0.1162, 0, 0.8603], ["Re", "2a", 0.2461, 0, 0.7404], ["Re", "2a", 0.3714, 0, 0.6063], ["Re", "2a", 0.4967, 0, 0.479], ["Re", "2a", 0.6219, 0, 0.3702], ["Re", "2a", 0.746, 0, 0.2569], ["Re", "2a", 0.8705, 0, 0.114], ["Si", "2a", 0.0378, 0, 0.2848], ["Si", "2a", 0.0777, 0, 0.5751], ["Si", "2a", 0.1742, 0, 0.1253], ["Si", "2a", 0.2032, 0, 0.4507], ["Si", "2a", 0.3285, 0, 0.3119], ["Si", "2a", 0.3433, 0, 0.8905], ["Si", "2a", 0.4525, 0, 0.1844], ["Si", "2a", 0.5306, 0, 0.7798], ["Si", "2a", 0.5824, 0, 0.0745], ["Si", "2a", 0.6639, 0, 0.6784], ["Si", "2a", 0.7619, 0, 0.9712], ["Si", "2a", 0.7896, 0, 0.5455], ["Si", "2a", 0.9153, 0, 0.4139], ["Si", "2a", 0.9261, 0, 0.7871]]}}, "notes_on_the_results": {"notes": ["Relaxed Re₄Si₇: space group Cm, 22 atoms in the primitive cell, 13.82 Å³ per atom, 10.28 g/cm³", "Neighbours: Re1, Re3, Re4 and Re7 have 8 Si at 2.40 to 2.60 Å and 4 Re at 2.99 to 3.21 Å. Re2 and Re5 have 8 Si at 2.48 to 2.61 Å and 4 Re at 2.99 to 3.21 Å. Re6 has 10 Si at 2.52 to 2.90 Å and 4 Re (1 at 3.07, 1 at 3.08 and 2 at 3.15 Å). Re8 has 9 Si at 2.49 to 3.02 Å and 4 Re (2 at 3.15, 1 at 3.18 and 1 at 3.20 Å). Si1, Si4 and Si9 have 5 Re at 2.48 to 2.58 Å and 5 Si at 2.54 to 2.77 Å. Si2 has 5 Re (1 at 2.49, 2 at 2.55 and 2 at 2.57 Å) and 5 Si (1 at 2.54, 2 at 2.61 and 2 at 2.65 Å). Si3 has 5 Re (2 at 2.51, 1 at 2.52 and 2 at 2.90 Å) and 5 Si (2 at 2.67, 1 at 2.77 and 2 at 2.89 Å). Si5, Si7, Si10, Si12 and Si13 have 5 Re at 2.48 to 2.69 Å and 4 Si at 2.64 to 2.70 Å. Si6 has 4 Re (3 at 2.49 and 1 at 2.52 Å) and 4 Si (2 at 2.58 and 2 at 2.64 Å). Si8 has 5 Re (2 at 2.54, 1 at 2.58 and 2 at 2.61 Å) and 5 Si (2 at 2.61, 1 at 2.69 and 2 at 2.91 Å). Si11 has 4 Re (1 at 2.42, 2 at 2.49 and 1 at 2.76 Å) and 4 Si (2 at 2.58 and 2 at 2.89 Å). Si14 has 4 Re (1 at 2.40, 2 at 2.49 and 1 at 3.02 Å) and 4 Si (2 at 2.64 and 2 at 2.91 Å).", "Formation energy: −0.390 eV per atom, from hcp Re (space group P6_3/mmc) and Si (space group Fd-3m).", "Magnetism: no moments. No lower state came from starting with parallel spins.", "Band gap (vdW-DF3-opt2): none, as the valence and conduction bands overlap, by at least 0.15 eV. The density of states at the Fermi level, averaged over about 0.1 eV, is 0.05 per eV per atom."]}, "run_times": {"this_calculation": ["The learned potential PET-MAD, first guess at the structure, which DFT may not use (22 atoms): 14 s on 4 vCPUs (AMD EPYC).", "VASP, vdW-DF3-opt2 single point, 4 runs (22 atoms): from 54 s (24 k-points, spin-polarised, light settings) to 3.0 min (80 k-points, spin-polarised, light settings) on 32 vCPUs, summing to 6.7 min.", "The learned potential PET-OMat, finite-difference Hessian to precondition DFT's relaxation (22 atoms): 13 s on 4 vCPUs (AMD EPYC).", "VASP, vdW-DF3-opt2 relaxation (22 atoms, 60 k-points, 4 steps): 6.1 min on 32 vCPUs (AMD EPYC).", "VASP, vdW-DF3-opt2 single point with band energies (22 atoms, 225 k-points, bands at 597 k-points): 12 min on 32 vCPUs (Intel Xeon).", "Together these used 13 vCPU-hours."]}}